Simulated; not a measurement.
{"formula": "HgMoO4", "space_group": "C2/c", "property": "electric field gradients and quadrupole couplings", "method": {"name": "r²SCAN", "program": "dft", "known_error": "These runs use's own PAW data, which differ from the ground state's."}, "notes": ["The gradients are for atoms at rest. Vzz is the tensor's principal value of largest size. A coupling is the size of eQVzz/h, for the isotope's tabulated quadrupole moment Q (Stone, IAEA, INDC(NDS)-0833, 2021). A site's number counts its element's sites in the structure's order.", "Spin–orbit coupling is left out, which can move the gradients at and beside Hg. In our tests it moved some heavy elements' by next to nothing, and Bi's in Bi₂Se₃ by over half.", "We haven't compared a gradient at Hg with measurement, so the known error doesn't cover it.", "The remaining notes are on the crystal's structure and ground state.", "The gap in r²SCAN is typically 20 to 30% too narrow, by our tests."], "caution": "Some of these results are doubtful; see the notes after them.", "values": {"sites": {"Hg": {"Vzz_1e21_V_per_m2": -52.2, "asymmetry": 0.37, "Vzz_axis": "towards a neighbouring O", "isotope": "201Hg", "quadrupole_coupling_size_MHz": 489, "highest_NQR_line_MHz": 250}, "Mo": {"Vzz_1e21_V_per_m2": -6.59, "asymmetry": 0.98, "isotope": "95Mo", "quadrupole_coupling_size_MHz": 3.5, "highest_NQR_line_MHz": 0.93}, "O1": {"Vzz_1e21_V_per_m2": 8.56, "asymmetry": 0.74, "isotope": "17O", "quadrupole_coupling_size_MHz": 5.3, "highest_NQR_line_MHz": 1.46}, "O2": {"Vzz_1e21_V_per_m2": 2.92, "asymmetry": 0.13, "isotope": "17O", "quadrupole_coupling_size_MHz": 1.81, "highest_NQR_line_MHz": 0.541}}}, "structure": {"cell": {"a": 11.279, "b": 6.135, "c": 5.139, "beta": 111.58}, "sites": [["Hg", "4c", 0.25, 0.25, 0], ["Mo", "4e", 0, 0.1911, 0.25], ["O", "8f", 0.0984, 0.0898, 0.0345], ["O", "8f", 0.113, 0.3633, 0.4706]], "relaxed_in": "r²SCAN", "starting_structure": "a measured one from the Crystallography Open Database"}, "ground_state": {"method": "r²SCAN", "program": "dft", "energy_above_hull_meV_per_atom": 0, "magnetic_order": "none"}, "notes_on_the_results": {"notes": ["Where the asymmetry is near 1, Vzz's sign and axis say little."]}, "run_times": {"this_property": ["r²SCAN single point with electric field gradients (12 atoms, 240 k-points): 17 s on 4 vCPUs (Intel Xeon)."]}}